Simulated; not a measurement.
{"formula": "Rb2CaPaS4", "space_group": "P2/m", "property": "band gap", "method": {"name": "HSE06, without phonons or spin–orbit coupling", "program": "dft", "known_error": "We have no test on such magnets, and in our tests on four magnetic dioxides of actinides HSE06 missed the measured gap by 0.3 eV on average."}, "notes": ["Whether the gap is direct is judged in the zone of the magnetic cell, which is twice as large as the crystal's primitive cell and folds its bands.", "Spin–orbit coupling, which is left out, splits a partly filled f shell, and may change this gap markedly.", "The remaining notes are on the crystal's structure and ground state.", "Few compounds of Pa have been made, so a missing competing phase is likelier than usual.", "A partly filled 5f shell has several states in r²SCAN, and a calculation can end in one that is up to 0.1 eV per atom above the lowest, with another gap and another ranking of the magnetic orders.", "r²SCAN puts the filled 5f levels of protactinium too high and the empty ones too low, so the real gap may be much wider than r²SCAN's.", "r²SCAN+rVV10 can choose the wrong magnetic order, or give one to a crystal that really has none."], "caution": "The crystal's structure or ground state is in some doubt; see the notes after the results.", "values": {"band_gap_eV": 2.03, "gap_type": "indirect, but nearly direct", "least_direct_gap_eV": 2.04, "band_gap_with_spin_orbit_eV": null}, "structure": {"cell": {"a": 7.124, "b": 4.167, "c": 7.953, "beta": 107.51}, "sites": [["Rb", "1a", 0, 0, 0], ["Rb", "1e", 0.5, 0.5, 0], ["Ca", "1f", 0, 0.5, 0.5], ["Pa", "1g", 0.5, 0, 0.5], ["S", "2m", 0.2456, 0, 0.6945], ["S", "2n", 0.2777, 0.5, 0.304]], "relaxed_in": "r²SCAN+rVV10", "starting_structure": "a calculated one from the Alexandria database"}, "ground_state": {"method": "r²SCAN+rVV10", "program": "dft", "energy_above_hull_meV_per_atom": 0, "band_gap_eV": 0.71, "band_gap_with_spin_orbit_eV": 0.56, "magnetic_order": "antiferromagnetic"}, "notes_on_the_results": {"notes": ["HSE06 with spin–orbit coupling isn't set up here for magnets. The change that the coupling makes in r²SCAN+rVV10 would leave a gap of 1.88 eV, but what it does to this partly filled shell there needn't hold in HSE06.", "The remaining notes are on the crystal's structure and ground state.", "The ground state's moments on protactinium are the spins alone, without the orbital moments that spin–orbit coupling brings. The real moments on protactinium, and their order, may be quite different, or they may vanish."]}, "run_times": {"this_property": ["HSE06 single point with band energies, 2 runs (16 atoms, 20 k-points, bands at 8 k-points, spin-polarised): 7.7 to 8.4 min each on 16 vCPUs (Intel Xeon).", "PBEsol+U single point, 3 runs (16 atoms, 6 k-points, spin-polarised): 14 to 88 s each on 4 vCPUs (Intel Xeon), summing to 2.5 min.", "PBEsol+U search for the lowest filling of the orbitals (16 atoms, 6 k-points, spin-polarised, light settings): 2.1 min on 4 vCPUs (Intel Xeon).", "Together these used 4.6 vCPU-hours."]}}